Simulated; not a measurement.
{"formula": "CoCl2", "space_group": "R-3m", "property": "the electronic and static permittivities, Born charges and optical vibrations at Γ", "method": {"name": "the dielectric response, starting from the crystal as relaxed in r²SCAN+D3", "program": "our DFT code", "run_in": "PBEsol+U", "as_run": ["Perturbation theory here doesn't take r²SCAN+D3 with spin, so the crystal was relaxed again in PBEsol+U, with a U of 3.32 eV on Co. Its cell is then 7.4% larger, and its gap on the k-mesh is 2.32 eV."], "in_general": "Perturbation theory gives the electronic permittivity and Born charges, without dispersion corrections. Where it can't take the ground state's functional, the crystal is relaxed in another. Harmonic vibrations give the ions' part. Against measurements, r²SCAN's electronic permittivity was typically 5% off (HSE06's 2%), at worst 31% high or 66% low, and the top frequency 3%. Across 120 crystals, r²SCAN's static permittivity was typically 4% off below 20, and 21% above. Our DFT code gives the electrons' response and force constants. A repeat uses VASP. Our own scripts take slopes where VASP gives only forces or Berry phases, impose symmetry and sum rules, find the modes, and apply Gonze and Lee's formulas.", "caveats": ["In our tests on other crystals, without a U, PBEsol's electronic permittivity was typically 10% above measurement, and more at narrow gaps."]}, "notes": ["Our DFT code calculated the response to a field and the vibrations at Γ by perturbation theory in PBEsol+U, for the relaxed crystal, in its magnetic order."], "caution": "Some of these results are doubtful; see the notes after them.", "structure": {"cell": {"a": 3.529, "c": 17.187}, "sites": [["Co", "3a", 0, 0, 0], ["Cl", "6c", 0, 0, 0.2564]], "relaxed_in": "r²SCAN+D3", "starting_structure": "a measured one from the Crystallography Open Database"}, "values": {"electronic_permittivity": "3.62 (relaxed again to a c axis 7% longer than its ground state's)", "static_permittivity": "5.4 (relaxed again to a c axis 7% longer than its ground state's)", "refractive_index": "1.902 (relaxed again to a c axis 7% longer than its ground state's)", "birefringence": "0.329 (relaxed again to a c axis 7% longer than its ground state's)", "lowest_optical_vibration_at_Γ_in_cm⁻¹": "163 (relaxed again to a c axis 7% longer than its ground state's)", "highest_vibration_at_Γ_without_the_longitudinal_shift_in_cm⁻¹": "249 (relaxed again to a c axis 7% longer than its ground state's)", "highest_vibration_at_Γ_with_the_longitudinal_shift_in_cm⁻¹": 283}, "notes_on_the_results": {"notes": ["Perturbation theory here doesn't take r²SCAN+D3 with spin, so the crystal was relaxed again in PBEsol+U, with a U of 3.32 eV on Co. Its cell is then 7.4% larger, and its gap on the k-mesh is 2.32 eV. In our tests on other crystals, without a U, PBEsol's electronic permittivity was typically 10% above measurement, and more at narrow gaps.", "Electronic permittivity ε∞, with the ions held: 4.02 in the plane of a and b and 2.81 along c, with a mean of 3.62. Well below the gap and above the vibrations, the mean gives a refractive index of 1.902, and the birefringence is 0.329, with the lower index for a field along c.", "Born charges in e, as means over directions: Co +1.88 (principal values +1.04, +2.29 and +2.29), Cl −0.94 (principal values −1.15, −1.15 and −0.52).", "Static permittivity, with the ions free and the cell held: 6.46 in the plane of a and b and 3.21 along c, with a mean of 5.38. Of the 1.76 that the ions add to the mean, 1.63 comes from the vibration at 223 cm⁻¹ (kinetic energy 55% Co and 45% Cl). The polar vibrations' mean frequency, weighted by what each adds and taken over inverse squares, is 225 cm⁻¹.", "Optical vibrations at Γ, without the longitudinal shift, in cm⁻¹: 163 (×2), 223* (×2), 242, 249*. Those marked * are infrared-active. The lowest one's kinetic energy is 100% Cl, and the highest one's 55% Co and 45% Cl. With the field that a long polar wave brings, the highest frequency in any direction is 283 cm⁻¹.", "In PBEsol+U the crystal relaxed again to a c axis 7% longer than its ground state's. So a difference from a value for the ground state's structure may be partly the structure's."], "on_the_method": {"caveats": ["In PBEsol+U the crystal relaxed again to a c axis 7% longer than its ground state's. So a difference from a value for the ground state's structure may be partly the structure's.", "D3's coefficients change steeply with this crystal's size, which may have given it a false cell, energy, modulus or magnetic order."]}}, "run_times": {"this_calculation": ["Our DFT code, PBEsol+U single point, 4 runs (6 atoms, spin-polarised): from 3 s (49 k-points, light settings) to 5 s (100 k-points) on 4 vCPUs (Intel Xeon), summing to 15 s.", "Our DFT code, PBEsol+U search for the lowest filling of the orbitals, 2 runs (6 atoms, 16 k-points, spin-polarised, light settings): 2 to 3 s each on 4 vCPUs (Intel Xeon).", "Our DFT code, PBEsol+U relaxation, 3 runs (6 atoms, spin-polarised): from 15 s (100 k-points, 2 steps) to 44 s (100 k-points, 11 steps) on 4 vCPUs (Intel Xeon), summing to 83 s.", "Our DFT code, PBEsol+U single point with band energies, 2 runs (6 atoms, 289 k-points, spin-polarised): 10 s (bands at 21 k-points) and 15 s (bands at 60 k-points) on 4 vCPUs (Intel Xeon).", "Our DFT code, PBEsol+U DFPT Γ-point phonons, permittivity and Born charges with their ground state (6 atoms, 128 k-points, 128-point k-mesh for the field's response in a reduced basis, spin-polarised): 80 s on 16 vCPUs (Intel Xeon).", "Together these used 30 vCPU-minutes."]}}